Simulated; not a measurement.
{"formula": "Ba3Co(CN)3", "space_group": "P6_3/m", "property": "Bader charges", "method": {"name": "r²SCAN, with Bader's analysis of the density", "program": "our DFT code", "known_error": "In our tests on over 100 crystals, our DFT code's and VASP's mean charges of an element differed by 0.01 e in the median, and by about 0.3 e at most, in perchlorates, where our DFT code's match a calculation with all the electrons."}, "notes": ["A Bader charge is not an oxidation state: in a salt it's usually smaller, and in an alloy it also counts how the atoms share the space.", "Our own script averages the atoms' charges, and gives any maximum of the density on a bond between two like atoms of a non-metal or metalloid to those atoms."], "structure": {"cell": {"a": 9.069, "c": 5.775}, "sites": [["Ba", "6h", 0.3775, 0.0691, 0.25], ["Co", "2c", "1/3", "2/3", 0.25], ["C", "6h", 0.156, 0.6941, 0.25], ["N", "6h", 0.0317, 0.7155, 0.25]], "relaxed_in": "r²SCAN", "starting_structure": "a calculated one from the Materials Project"}, "values": {"mean_charges_e": {"Ba": 1.45, "Co": 0.07, "C": 0.21, "N": -1.68}, "mean_basin_volumes_Å3": {"Ba": 27.8, "Co": 20.1, "C": 11.5, "N": 20.3}}, "ground_state": {"method": "r²SCAN", "program": "our DFT code", "energy_above_hull_meV_per_atom": 0, "magnetic_order": "none"}, "notes_on_the_results": {"notes": ["The basins leave out 3% of the cell, where the density is under 0.001 electrons per bohr³.", "The remaining notes are on the crystal's structure and ground state.", "At its size, the gap in r²SCAN is typically 20 to 40% too narrow, by our tests, and can be under half the real one."]}, "run_times": {"this_property": ["Our DFT code, r²SCAN single point with Bader charges (20 atoms, 112 k-points): 38 s on 4 vCPUs (AMD EPYC)."]}}